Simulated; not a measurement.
{"formula": "Ag3AuTe2", "space_group": "I4_132", "property": "electronic permittivity and Born charges", "method": {"name": "HSE06 perturbation theory, with the ions held, on the structure from r²SCAN", "program": "dft", "known_error": "In our tests of HSE06 on 19 crystals without moments, the electronic permittivity was typically 2% from the measured one, and at worst 35% too low."}, "notes": ["The structure's stability wasn't tested in HSE06.", "The remaining notes are on the crystal's structure and ground state.", "The ground state's band edges weren't searched for again with spin–orbit coupling, so its gap with that may be too wide. The ground state's two gaps alone don't show whether spin–orbit coupling has inverted the bands.", "r²SCAN puts Cu's and Ag's filled d levels too high, so such a compound's gap is typically 0.6 to 1.1 eV too narrow, and can close."], "caution": "Some of these results are doubtful; see the notes after them.", "values": {"electronic_permittivity": null, "refractive_index": null, "principal_refractive_indices": null, "birefringence": null, "reflectance_below_the_gap": null, "electronic_polarisability_Å3_per_formula_unit": null, "electronic_permittivity_tensor": null, "born_charges_e": null}, "structure": {"cell": {"a": 10.468}, "sites": [["Ag", "24f", 0.3569, 0, 0.25], ["Au", "8a", 0.125, 0.125, 0.125], ["Te", "16e", 0.2705, 0.2705, 0.2705]], "relaxed_in": "r²SCAN", "starting_structure": "a measured one from the Crystallography Open Database"}, "ground_state": {"method": "r²SCAN", "program": "dft", "energy_above_hull_meV_per_atom": 1, "magnetic_order": "none"}, "notes_on_the_results": {"notes": ["The numbers that follow are only as calculated, and are too unsure to count as results. The response to a field didn't converge with the k-points of our usual mesh, and no finer one was run.", "Electronic permittivity ε∞, with the ions held: 11.78. Well below the gap and above the vibrations, the mean gives a refractive index of 3.432.", "Born charges in e, as means over directions: Ag +1.49 (principal values +1.12, +1.53 and +1.82), Au +0.50 (principal values +0.08, +0.08 and +1.33), Te −2.49 (principal values −3.02, −3.02 and −1.42).", "Where the gap without exact exchange is narrow or closed, as it is here, HSE06's electronic permittivity can be far off.", "Spin–orbit coupling may invert the bands, and these values, which leave it out, could then be far off.", "The remaining notes are on the crystal's structure and ground state.", "Learned potentials relaxed some other structures of this formula and put them higher, and DFT didn't calculate them, so one may still be lower."]}, "run_times": {"this_property": ["HSE06 single point (24 atoms, 3×3×3 k-mesh): 2.2 min on 16 vCPUs (Intel Xeon).", "HSE06 DFPT permittivity and Born charges with their ground state (24 atoms, 3×3×3 k-mesh): 11 min on 32 vCPUs (Intel Xeon).", "Together these used 6.4 vCPU-hours."]}}